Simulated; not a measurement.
{"formula": "RbLiTlBi", "space_group": "R3m", "property": "band gap", "method": {"name": "HSE06, without phonons or spin–orbit coupling, but for the values that name the coupling", "program": "dft", "known_error": "In our tests on 56 compounds of Tl, Pb or Bi, HSE06 without spin–orbit coupling missed the measured gap by 0.5 eV on average, and was usually too wide."}, "notes": ["HSE06's band edges were sought on its k-mesh, at points where the ground state's bands lie at or near their edges, and where its own levels pointed to a narrower gap. So a place that symmetry doesn't fix is usually taken from those bands, and is only rough.", "The change that spin–orbit coupling makes to the gap is from HSE06 made self-consistent with it.", "In our tests on 16 gaps under 4 eV, HSE06 with the coupling was 0.2 eV narrower than measured on average, and it can be 1 eV narrower in an ionic crystal.", "Coordinates of k are in the reciprocal axes of the conventional cell."], "caution": "Some of these results are doubtful; see the notes after them.", "values": {"band_gap_eV": 0.46, "gap_type": "indirect", "valence_top_at": "near k = (0.08, 0.08, 1.5)", "conduction_bottom_at": "near k = (0, 0.3, 0.41)", "least_direct_gap_eV": 1.14, "least_direct_gap_at": "near k = (0.01, 0.09, 1.44)", "band_gap_with_spin_orbit_eV": 0.0}, "structure": {"cell": {"a": 4.859, "c": 20.255}, "sites": [["Rb", "3a", 0, 0, 0], ["Li", "3a", 0, 0, 0.1968], ["Tl", "3a", 0, 0, 0.7859], ["Bi", "3a", 0, 0, 0.5369]], "relaxed_in": "r²SCAN+rVV10", "starting_structure": "a calculated one from the Alexandria database"}, "ground_state": {"method": "r²SCAN+rVV10", "program": "dft", "energy_above_hull_meV_per_atom": 27, "band_gap_eV": 0.37, "band_gap_with_spin_orbit_eV": 0.0, "magnetic_order": "none"}, "notes_on_the_results": {"notes": ["With the coupling, any gap is under 0.05 eV.", "The remaining notes are on the crystal's structure and ground state.", "Spin–orbit coupling takes the ground state's density of states at the Fermi level from 0.00 to 0.03 per eV per atom."]}, "run_times": {"this_property": ["HSE06 single point with band energies (4 atoms, 108 k-points, bands at 5 k-points): 23 s on 16 vCPUs (Intel Xeon).", "HSE06+SOC single point with band energies (4 atoms, 108 k-points, bands at 3 k-points): 4.2 min on 16 vCPUs (Intel Xeon).", "Together these used 74 vCPU-minutes."]}}